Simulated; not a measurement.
{"formula": "Rb2AgBr3", "space_group": "Pnma", "property": "large polarons", "method": {"name": "r²SCAN+rVV10, by Fröhlich's model and Feynman's solution of it, from the band masses, the Born charges and the vibrations at Γ, with the response to a field in r²SCAN", "program": "dft", "known_error": "In our tests on six simple semiconductors and halides, the electrons' coupling lay within 20% of the value that follows from measurements in five (listed by Devreese, arXiv:cond-mat/0004497) and was half of it in CuCl (whose measured phonon we took from memory), and holes, edges of d or f bands and compounds of Pb, Bi or Po weren't tested."}, "notes": ["Spin–orbit coupling is left out. Where an edge is made of the levels of Br, other than s levels, it can change that carrier's mass severalfold, and the other values change with the mass.", "Masses are in electron masses, at the polar phonons' energy from each band edge, and α is the Fröhlich coupling. The model leaves out short-range forces, which can trap a carrier whatever its α.", "Here k is in the reciprocal vectors of the cell that is given.", "The remaining notes are on the crystal's structure and ground state.", "r²SCAN+rVV10 puts Cu's and Ag's filled d levels too high, so such a compound's gap is typically 1 to 2 eV too narrow, and can close."], "structure": {"cell": {"a": 9.474, "b": 4.627, "c": 18.512}, "sites": [["Rb", "4c", 0.073, 0.25, 0.2116], ["Rb", "4c", 0.248, 0.25, 0.9591], ["Ag", "4c", 0.1281, 0.25, 0.6348], ["Br", "4c", 0.0036, 0.25, 0.4009], ["Br", "4c", 0.1936, 0.25, 0.7767], ["Br", "4c", 0.3846, 0.25, 0.5722]], "relaxed_in": "r²SCAN+rVV10", "starting_structure": "a calculated one from the Materials Project"}, "values": {"electron_frohlich_coupling": 2.68, "electron_polaron_binding_meV": 44, "electron_polaron_mass_m_e": 0.62, "hole_frohlich_coupling": null, "hole_polaron_binding_meV": null, "hole_polaron_mass_m_e": null, "mean_longitudinal_polar_phonon_meV": 16}, "ground_state": {"method": "r²SCAN+rVV10", "program": "dft", "energy_above_hull_meV_per_atom": 0, "magnetic_order": "none"}, "notes_on_the_results": {"notes": ["ε∞ is 2.98 and ε₀ is 5.41, and 1/ε∞ − 1/ε₀, as a mean over directions, is 0.150. The longitudinal polar modes that screen most lie between 14 and 19 meV.", "Electrons, at Γ: the conductivity mass is 0.36, and α uses ⟨√m⟩² = 0.36. Summed over the polar modes, α is 2.68, and with a mean phonon of 16 meV the length √(ħ/2mω) is 25.8 Å. The polaron is bound by 43.9 meV, and its mass is 0.62.", "Holes, at a point near k = (0.37, 0, 0): their bands are flat in some direction, so they have no mass, and the model doesn't apply."]}, "run_times": {"this_property": ["r²SCAN+rVV10 finite-difference Γ-point phonons with their ground state (24 atoms, 12 k-points): 2.0 min on 16 vCPUs (AMD EPYC).", "r²SCAN DFPT permittivity and Born charges with their ground state (24 atoms, 12 k-points, further k-points of its own for the field's response): 34 s on 16 vCPUs (AMD EPYC).", "r²SCAN+rVV10 single point with band energies, 2 runs (24 atoms, 12 k-points): 24 s (bands at 56 k-points) and 35 s (bands at 98 k-points) on 16 vCPUs (AMD EPYC).", "Together these used 57 vCPU-minutes."]}}